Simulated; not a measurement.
{"formula": "EuYRh2B2N2", "space_group": "P4mm", "property": "electric field gradients and quadrupole couplings", "method": {"name": "r²SCAN", "program": "dft", "known_error": "In our tests on 74 crystals, none a known magnet or with a U, 83 quadrupole couplings lay typically 10% from the measured ones, but small ones can be far off, and in four salts with nearly degenerate d orbitals Fe's Mössbauer splittings were mostly 1.6 to 3 times too large."}, "notes": ["The gradients are for atoms at rest. Vzz is the tensor's principal value of largest size. A coupling is the size of eQVzz/h, for the isotope's tabulated quadrupole moment Q (Stone, IAEA, INDC(NDS)-0833, 2021). A site's number counts its element's sites in the structure's order.", "Spin–orbit coupling is left out, which can move the gradients at and beside Eu. In our tests it moved some heavy elements' by next to nothing, and Bi's in Bi₂Se₃ by over half.", "The gradients are those of the magnetic state, whose order, uneven filling of the orbitals or slight distortion can give a site a gradient or an asymmetry that the structure's symmetry forbids. Where it makes a site's atoms differ, the largest is given. An NQR line leaves out the hyperfine field of that order, which would split it.", "The remaining notes are on the crystal's structure and ground state.", "r²SCAN puts Eu's filled 4f levels too high, which narrows the gap of a compound of divalent Eu or closes it, and its volume can be 5% too small. It also binds trivalent Eu too weakly, by about 0.6 eV for each Eu atom beyond its usual error, in our test against measurement.", "r²SCAN can choose the wrong magnetic order in a metal."], "caution": "Some of these results are doubtful; see the notes after them.", "values": {"sites": {"Eu": {"Vzz_1e21_V_per_m2": null}, "Y": {"Vzz_1e21_V_per_m2": -9.68, "asymmetry": 0.0}, "Rh": {"Vzz_1e21_V_per_m2": 17.1, "asymmetry": 0.08}, "B1": {"Vzz_1e21_V_per_m2": -1.64, "asymmetry": 0.0, "Vzz_axis": "along c (towards a neighbouring N)", "isotope": "11B", "quadrupole_coupling_size_MHz": 1.61, "highest_NQR_line_MHz": 0.807}, "B2": {"Vzz_1e21_V_per_m2": -1.57, "asymmetry": 0.0, "Vzz_axis": "along c (towards a neighbouring N)", "isotope": "11B", "quadrupole_coupling_size_MHz": 1.54, "highest_NQR_line_MHz": 0.771}, "N1": {"Vzz_1e21_V_per_m2": -2.33, "asymmetry": 0.0, "isotope": "14N", "quadrupole_coupling_size_MHz": 1.15, "highest_NQR_line_MHz": 0.865}, "N2": {"Vzz_1e21_V_per_m2": -0.89, "asymmetry": 0.0, "isotope": "14N", "quadrupole_coupling_size_MHz": 0.441, "highest_NQR_line_MHz": 0.331}}}, "structure": {"cell": {"a": 3.747, "c": 7.438}, "sites": [["Eu", "1a", 0, 0, 0], ["Y", "1b", 0.5, 0.5, 0.3311], ["Rh", "2c", 0.5, 0, 0.6651], ["B", "1a", 0, 0, 0.5159], ["B", "1b", 0.5, 0.5, 0.8236], ["N", "1a", 0, 0, 0.3205], ["N", "1b", 0.5, 0.5, 0.0184]], "relaxed_in": "r²SCAN", "starting_structure": "a calculated one from the Open Quantum Materials Database"}, "ground_state": {"method": "r²SCAN", "program": "dft", "energy_above_hull_meV_per_atom": 5, "magnetic_order": "ferromagnetic", "kind_of_order_is_decided_in_this_method": false}, "notes_on_the_results": {"notes": ["In 10²¹ V/m², Vzz comes out as −9.98 (asymmetry 0.00) at Eu. That isn't given as a value, since the f shell isn't half full, and this calculation can't be relied on for which of its orbitals are filled.", "By Löwdin's projections, B1's p orbital along the axis of Vzz holds 0.85 electrons, and the two across it 0.78 each on average; B2's p orbital along the axis of Vzz holds 0.85 electrons, and the two across it 0.76 each on average. These counts move charge from anions to cations, so they compare only between sites with like neighbours, and to about 0.03 electron. In our tests an imbalance of under 0.2 electron followed the gradient poorly.", "At Y, Rh, N1 and N2, a coarser mesh of k-points may change the gradient by up to a quarter, or by 0.04 × 10²¹ V/m² where it is small.", "The remaining notes are on the crystal's structure and ground state.", "The magnetic order is undecided, since the lowest states are too close to rank with confidence."]}, "run_times": {"this_property": ["r²SCAN single point with electric field gradients, 2 runs (8 atoms, spin-polarised): 2.3 min (1,728 k-points) and 3.8 min (3,872 k-points) on 16 vCPUs (Intel Xeon).", "r²SCAN single point (8 atoms, 1,152 k-points, spin-polarised): 2.6 min on 4 vCPUs (Intel Xeon).", "Together these used 1.8 vCPU-hours."]}}